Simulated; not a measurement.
{"formula": "RhPd4Pt3", "space_group": "Pmm2", "property": "magnetocrystalline anisotropy and orbital moments", "method": {"name": "r²SCAN with spin–orbit coupling, in the projected form, by second variation, summed by tetrahedra", "program": "dft", "known_error": "On 20 ferromagnetic metals in our tests, given their measured structures and orders, it had the measured easy direction for 16 and the anisotropy constant within a factor of two for 10, but another order can reverse its sign. r²SCAN has no unique form for spins that can tilt. On 60 random magnets with small cells, in the DFT code but with smearing, older PAW data and coarser k-meshes, the spin–orbit part in its multicollinear form, which we trust less, differed from the projected form's by a median of 21%, and had the other sign for 6. In the projected form, second variation came within 10% of self-consistent runs for 56 of the 58 of those that had both."}, "notes": ["The anisotropy field is 2K/M, the magnetic hardness is √(K/μ₀M²), and the bound on the energy product is for a coercivity as large as that field.", "With so heavy an element, second variation can be a third off a self-consistent result.", "The anisotropy is for 0 K, and includes the dipolar energy. We haven't tested the orbital moments against measurements.", "An element's sites are numbered as they come in the structure.", "The remaining notes are on the crystal's structure and ground state.", "The magnetic orders were compared without spin–orbit coupling, which is strong on Rh, and can change which is lowest.", "r²SCAN can give a metal moments that are too large, or that the real one lacks, and can choose the wrong order."], "values": {"anisotropy_constant_MJ_per_m3": 3.61, "anisotropy_energy_meV_per_magnetic_atom": 2.7, "easy_axis": "b", "hard_axis": "c", "direction_is_clear_of_the_k_point_error": true, "anisotropy_field_T": 24, "magnetic_hardness_parameter": 5.56, "bound_on_the_energy_product_kJ_per_m3": 29, "spin_magnetisation_T": 0.38, "orbital_moments_μB": {"spins along b": {"Rh": 0.089, "Pd1": -0.001, "Pd2": 0.009, "Pd3": 0.015, "Pd4": 0.016, "Pt1": 0.126, "Pt2": 0.119, "Pt3": 0.124}, "spins along a": {"Rh": 0.06, "Pd1": -0.021, "Pd2": -0.008, "Pd3": -0.006, "Pd4": -0.007, "Pt1": 0.206, "Pt2": 0.151, "Pt3": 0.198}}}, "structure": {"cell": {"a": 2.749, "b": 3.949, "c": 11.026}, "sites": [["Rh", "1a", 0, 0, 0], ["Pd", "1a", 0, 0, 0.249], ["Pd", "1a", 0, 0, 0.5011], ["Pd", "1d", 0.5, 0.5, 0.6262], ["Pd", "1d", 0.5, 0.5, 0.8779], ["Pt", "1a", 0, 0, 0.753], ["Pt", "1d", 0.5, 0.5, 0.1232], ["Pt", "1d", 0.5, 0.5, 0.3751]], "relaxed_in": "r²SCAN", "starting_structure": "a calculated one from the Alexandria database"}, "ground_state": {"method": "r²SCAN", "program": "dft", "energy_above_hull_meV_per_atom": 20, "magnetic_order": "ferromagnetic"}, "notes_on_the_results": {"notes": ["Spin–orbit coupling is added to the collinear state by second variation. In r²SCAN the spin moments within atomic spheres are Rh 1.24, Pd1 0.37, Pd2 0.36, Pd3 0.36, Pd4 0.45, Pt1 0.40, Pt2 0.51, Pt3 0.40 μB. The magnetic atoms are taken to be those of Rh.", "The easiest direction is b. Spins along a cost 2.70 meV per magnetic atom more, and along c, the hardest, 3.53. The barrier between the first two is K = 3.61 MJ/m³, to within about 0.17 from the k-points and how they are summed.", "In meV per magnetic atom, the energy along a less that along b is made of +2.46 from spin–orbit coupling in second variation with smearing, +0.24 from removing the smearing and +0.00 from the dipolar fields between the atoms (without a sample's shape). Half the change in each element's spin–orbit energy is Rh +0.24, Pd +0.17, Pt +1.59. That splits what two elements cause together equally between them, and would add up to the first part if second order were exact.", "Orbital moments are means over a site's atoms, projected on orthogonalised (Löwdin) atomic orbitals, in second variation, and positive where parallel to the atom's spin.", "The dipolar part is summed over the spin density of the run without spin–orbit coupling. It leaves out each atom's field on itself, taking an atom to be all the points that lie nearest to it.", "In its projected form, r²SCAN sees the spin density only along the direction that is being tested, so a tilt of the spins away from that direction has no exchange field.", "The finest k-mesh has 10,584 points. The directions' energies are summed on it by tetrahedra, which have no smearing but converge more slowly with the k-mesh. The density, the spin and orbital moments and the elements' shares have a Gaussian smearing of 0.1 eV. The PAW data and the cutoff, of 627 eV, are the defaults of the DFT code."]}, "run_times": {"this_property": ["r²SCAN single point (8 atoms, 392 k-points, spin-polarised): 49 s on 8 vCPUs (Intel Xeon).", "NumPy and SciPy, dipolar sum over the spin density: 3 s on 8 vCPUs (Intel Xeon).", "r²SCAN single point with force-theorem magnetic anisotropy, continued from the converged state, 2 runs (8 atoms, 392 k-points, spin-polarised): 5.6 min (3,136-point k-mesh for the non-self-consistent bands) and 13 min (10,584-point k-mesh for the non-self-consistent bands) on 8 vCPUs (Intel Xeon).", "Together these used 2.6 vCPU-hours."]}}